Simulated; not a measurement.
{"formula": "Tl2U2S5", "space_group": "Cmce", "property": "orbital make-up of the electronic states", "method": {"name": "r²SCAN+rVV10, with Löwdin's projections of the states", "program": "our DFT code", "known_error": "In our tests on 61 crystals, our DFT code and VASP agreed within 0.05 eV on a centre and 1 point on a share nine times in ten, but another choice of orbitals often changes a share by 10 to 60% of itself, and typically moves a centre by 0.1 eV, or by 0.3 for an early metal's d and 0.7 for a metal's p."}, "notes": ["Our DFT code projects the states on free atoms' orbitals, made orthogonal by Löwdin's method, and our own script averages over energy, so counts and shares are approximate.", "A shell's centre is the mean energy of the middle 80% of its filled states, over all its element's atoms, and its marks are the means around their 10% and 90% points. Its count includes its share of the bonds, so a formally empty shell has one too.", "Energies are from the valence-band top, and states are counted down to −12 eV, or −17 for Tl 6s, Tl 6p, U 6d and S 3p. A shell may have gaps between its marks, so its centre is a mean and needn't be a level. Weight in a distant band can pull a mark far out, and the centre too.", "In reality the 5f states of U are much changed by spin–orbit coupling and by correlation, which are left out, so their figures are only a rough guide.", "The shares of the highest filled and the lowest empty state are means over any states that are degenerate with them. Those within 0.3 eV can differ, since a flatter band nearby can outweigh that state.", "The rest of the states lies in shells that aren't named, such as most elements' outer s, or in no orbital, as between the atoms. Most metals' empty p shells aren't projected on, so their neighbours' counts and shares take in part of that weight.", "The d shell of U is wide enough to take in part of the neighbours' states, so its weight in the filled states can be too high.", "These states are calculated without spin–orbit coupling, which would split Tl 6p.", "The remaining notes are on the crystal's structure and ground state.", "A partly filled 5f shell has several states in r²SCAN, and a calculation can end in one that is up to 0.1 eV per atom above the lowest, with another gap and another ranking of the magnetic orders.", "The ground state's moments on uranium are the spins alone, without the orbital moments that spin–orbit coupling brings. The real moments on uranium, and their order, may be quite different, or they may vanish.", "r²SCAN puts the filled 5f levels of uranium too high and the empty ones too low, so the real gap may be much wider than r²SCAN's.", "With spin–orbit coupling a gap in r²SCAN+rVV10 is usually too narrow, so it needn't be nearer the real one than the gap without.", "r²SCAN+rVV10 can choose the wrong magnetic order, or give one to a crystal that really has none."], "caution": "The crystal's structure or ground state is in some doubt; see the notes after the results.", "structure": {"cell": {"a": 15.455, "b": 7.621, "c": 7.622}, "sites": [["Tl", "8d", 0.203, 0, 0], ["U", "8f", 0, 0.1622, 0.3377], ["S", "4a", 0, 0, 0], ["S", "16g", 0.1107, 0.1455, 0.6452]], "relaxed_in": "r²SCAN+rVV10", "starting_structure": "a calculated one from the Alexandria database"}, "values": {"filled_shells": {"Tl 6s": {"electrons_per_atom": 1.9, "centre_eV": -4.6, "lower_mark_eV": -6.2, "upper_mark_eV": -1.5}, "Tl 6p": {"electrons_per_atom": 0.9, "centre_eV": null, "lower_mark_eV": null, "upper_mark_eV": -1.7}, "U 6d": {"electrons_per_atom": 2.4, "centre_eV": null, "lower_mark_eV": null, "upper_mark_eV": -1.7}, "U 5f": {"electrons_per_atom": 2.8, "centre_eV": -0.8, "lower_mark_eV": -2.8, "upper_mark_eV": -0.2}, "S 3p": {"electrons_per_atom": 4.4, "centre_eV": -2.77, "lower_mark_eV": -4.8, "upper_mark_eV": -1.2}}, "shares_within_0.3_eV_of_the_valence_band_top_percent": {"U 5f": 85, "S 3p": 9, "U 6d": 3, "Tl 6p": 1, "Tl 6s": 1, "the rest": 1}, "shares_within_0.3_eV_of_the_conduction_band_bottom_percent": {"U 5f": 85, "S 3p": 7, "U 6d": 4, "Tl 6p": 2, "the rest": 2}, "shares_of_the_highest_filled_state_percent": {"U 5f": 82, "S 3p": 15, "U 6d": 1, "Tl 6p": 1, "Tl 6s": 1, "the rest": 1}, "shares_of_the_lowest_empty_state_percent": {"U 5f": 91, "S 3p": 4, "U 6d": 3, "the rest": 2}}, "ground_state": {"method": "r²SCAN+rVV10", "program": "our DFT code", "energy_above_hull_meV_per_atom": 18, "magnetic_order": "antiferromagnetic"}, "notes_on_the_results": {"notes": ["Part of Tl 6p lies far down, among the s bands, which pull its lower mark down to −12.5 eV, and can pull its centre too, which comes out at −4.73 eV, so neither is given as a value.", "Part of U 6d lies far down, among the s bands, which pull its lower mark down to −12.6 eV, and can pull its centre too, which comes out at −4.97 eV, so neither is given as a value.", "The remaining notes are on the crystal's structure and ground state.", "The ground state's band edges weren't searched for again with spin–orbit coupling, so its gap with that may be too wide."]}, "run_times": {"this_property": ["Our DFT code, r²SCAN+rVV10 single point with density of states (36 atoms, 36 k-points, 252-point k-mesh for the density of states, spin-polarised): 26 min on 16 vCPUs (AMD EPYC)."]}}